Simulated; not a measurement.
{"formula": "MnSc2VO6", "space_group": "P1", "property": "altermagnetism and spin splitting", "method": {"name": "r²SCAN+U (U = 1.7 eV on Mn and 1 eV on V)", "program": "dft", "known_error": "Its classing of a given order agreed with a second analysis for all 137 antiferromagnets in our tests, so it is as sure as the calculated order and structure."}, "notes": ["These values belong to the calculated collinear order, which may well not be the real one, and another order would have others.", "The remaining notes are on the crystal's structure and ground state.", "In our tests on oxides, the gap in r²SCAN with a U missed measured ones by 0.5 eV on average, and was about as often too wide as too narrow.", "r²SCAN+U can choose the wrong magnetic order, or give one to a crystal that really has none."], "values": {"is_altermagnet": false, "largest_spin_moment_within_a_sphere_μB": 4.06}, "structure": {"cell": {"a": 5.204, "b": 5.241, "c": 5.567, "alpha": 61.95, "beta": 62.65, "gamma": 60.47}, "sites": [["Mn", "1a", 0, 0, 0], ["Sc", "1a", 0.2139, 0.2097, 0.3533], ["Sc", "1a", 0.7119, 0.7239, 0.8461], ["V", "1a", 0.5074, 0.5161, 0.4639], ["O", "1a", 0.1297, 0.788, 0.6538], ["O", "1a", 0.3194, 0.6021, 0.1805], ["O", "1a", 0.4046, 0.1402, 0.659], ["O", "1a", 0.5982, 0.9034, 0.1695], ["O", "1a", 0.7659, 0.4277, 0.6476], ["O", "1a", 0.8923, 0.3235, 0.1731]], "relaxed_in": "r²SCAN+U (U = 1.7 eV on Mn and 1 eV on V)", "starting_structure": "a calculated one from the Alexandria database"}, "ground_state": {"method": "r²SCAN+U", "program": "dft", "energy_above_hull_meV_per_atom": 46, "magnetic_order": "antiferromagnetic"}, "notes_on_the_results": {"notes": ["In the calculated order, spins are parallel out to 3.68 Å, and opposed in all of the Mn–V pairs at 3.72 Å and in none at 3.77 Å. The real crystal's pattern can be another.", "It isn't an altermagnet, since a translation takes one spin's atoms to the other's, which makes the two spins' bands the same at every k-point. None of the orders that were searched is one."]}}